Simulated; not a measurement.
{"series": "A radical breaks one of a surface atom's bonds (the surface: Si₀.₅Ge₀.₅(100)-(2×1), with one F on each dimer atom; the site: 2; the bond: to *Ge (a back bond); the atom's end groups: F₂; the atom's bonds to the solid: 2; the atom that the radical attacks: the reacting one; the earlier steps: 1 × F₂)", "what_changes": "the etchant", "about": "These values are gathered from the members' own records, and the series may have further members that aren't given here. A pair of members is compared in the methods that have both. The methods disagree on it if two put it in opposite orders, each by more than any stated margin, and it's otherwise too close to tell if one is within that margin. Signs are counted likewise. A percentage is null where the mean size is within the margin. Agreement between methods doesn't show that they're right.", "quantities": [{"quantity": "the largest rise on the whole way from the reactants to the products, any desorption included, in eV", "methods_and_checks": ["Plane-wave PAW DFT on slabs in the DFT code, with no zero-point terms. A learned potential proposed the structures, r²SCAN+rVV10 converged them, and any other method is a single point on those. For five abstractions of H from silanes and germane by H or Br atoms in the gas, whose measured activation energies are 0.03 to 0.22 eV, r²SCAN+rVV10 and HSE06-D3(BJ) gave no barrier, and CCSD(T) on r²SCAN+rVV10's paths was 67% too low, so all missed our mark. The highest step of one atom's removal didn't predict the measured activation energies of eight whole etches of Si and SiO₂, and missed our mark. Three of those, all by halogens or their atoms, had a stage for which no path to a stable product was found, and the other five were off by 0.8 eV on average (about 80%). RPBE has no dispersion term, so can put a state that dispersion binds, as it does a large adsorbed molecule, far too high. The methods' agreement is therefore also counted without it. A value “on a cluster” is a hybrid's on the slab, corrected to the named method on a cluster that is cut from it, and so isn't independent of that hybrid's."], "members": [{"member": "F", "note": "No saddle was found. Its own record lists a doubt. A search for the etchant's first reaction there has a record of its own. Its path was found by leading the etchant in along one line, and a free one may react elsewhere first.", "r²SCAN+rVV10": 0.0}, {"member": "H", "note": "No saddle was found. Its own record lists a doubt. Its path was found by leading the etchant in along one line, and a free one may react elsewhere first.", "r²SCAN+rVV10": 0.0}]}, {"quantity": "the reaction energy, in eV", "methods_and_checks": ["Plane-wave PAW DFT on slabs in the DFT code, with no zero-point terms. A learned potential proposed the structures, r²SCAN+rVV10 converged them, and any other method is a single point on those. For five abstractions of H from silanes and germane by H or Br atoms in the gas, whose measured activation energies are 0.03 to 0.22 eV, r²SCAN+rVV10 and HSE06-D3(BJ) gave no barrier, and CCSD(T) on r²SCAN+rVV10's paths was 67% too low, so all missed our mark. The highest step of one atom's removal didn't predict the measured activation energies of eight whole etches of Si and SiO₂, and missed our mark. Three of those, all by halogens or their atoms, had a stage for which no path to a stable product was found, and the other five were off by 0.8 eV on average (about 80%). RPBE has no dispersion term, so can put a state that dispersion binds, as it does a large adsorbed molecule, far too high. The methods' agreement is therefore also counted without it. A value “on a cluster” is a hybrid's on the slab, corrected to the named method on a cluster that is cut from it, and so isn't independent of that hybrid's."], "members": [{"member": "F", "note": "Its own record lists a doubt. A search for the etchant's first reaction there has a record of its own.", "r²SCAN+rVV10": -4.13, "CCSD(T) on a cluster": -3.96, "HSE06-D3(BJ)": -3.84, "rev-vdW-DF2": -4.22, "RPBE": -3.74, "ωB97M-V on a cluster": -4.02}, {"member": "H", "note": "Its own record lists a doubt.", "r²SCAN+rVV10": -1.43, "CCSD(T) on a cluster": -1.35, "HSE06-D3(BJ)": -1.29, "RPBE": -1.34, "ωB97M-V on a cluster": -1.44}]}]}